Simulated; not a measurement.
{"material": "Pt₃Sn(111) on Mo-ended SrMoO₃(001) (cubic perovskite structure)", "family": "metal films on ceramics with which they would react", "design": {"metal": "Pt3Sn(111)", "substrate": "SrMoO3(001):Mo"}, "interface": "Pt₃Sn(111) on Mo-ended SrMoO₃(001) (cubic perovskite structure)", "metal_structure": "L1₂", "model": "A clean film on a clean face, at 0 K. It is strained to a common cell with at least six of its atoms to a layer, and never to a smaller one or a multiple of that, even where the two lattices match, so it usually meets the face at many different sites. The work of adhesion is the work to part them, or twice the metal's surface energy if that is less. The contact angle follows from it by the Young–Dupré equation.", "method": "r²SCAN+rVV10 with PAW at 450 eV, in the DFT code. The learned potential PET-MAD searched for the face's reconstruction and the film's placing, and DFT relaxed the lowest that it found, with the ceramic's lower half held and the film's outer layers rigid. There is no dipole correction. Each material's crystal and surface energy, and an insulator's band edges, were calculated once beforehand, and aren't among this design's timed runs.", "check_against_measurements": {"summary": "This method failed its check. On 45 pairs that would react, changes in the work of adhesion were 1.3 J/m² from those of liquid drops, mostly read at second hand, where 0.45 was allowed and predicting none gives 0.94. Under half of the large changes had the right sign. The drops' works were divided by 0.78, for temperature. A real drop lies on the products of its reaction, while this film lies on the unreacted crystal. The angle was not scored, and the height and any barrier are unchecked.", "properties": {}}, "warnings": ["This face's ending names its highest atoms, or an ionic crystal's highest cation, which needn't make up its whole outer plane.", "The film is perfectly ordered, and none of its elements is let gather at a face. Its contact angle is only formal."], "caution": "Some of these results are doubtful; see the notes after them.", "work_of_adhesion_J_per_m2": 1.91, "work_to_part_J_per_m2": 1.91, "work_to_part_before_sides_relax_J_per_m2": 2.82, "work_to_part_by_PET_MAD_J_per_m2": 1.23, "given_back_as_sides_relax_J_per_m2": {"film": 0.13, "ceramic": 0.78}, "contact_angle_degrees": 83, "metal_surface_energy_J_per_m2": 1.71, "ceramic_surface_energy_mean_of_both_faces_J_per_m2": 1.56, "first_layer_above_highest_ceramic_atom_angstrom": 2.44, "first_layer_to_nearest_ceramic_atom": {"Pt–Sr": {"least_angstrom": 4.53, "mean_angstrom": 4.72, "film_atoms": 9, "film_atoms_near_the_least": 7, "near_means_within_angstrom": 0.35}, "Pt–O": {"least_angstrom": 2.75, "mean_angstrom": 3.04, "film_atoms": 9, "film_atoms_near_the_least": 6, "near_means_within_angstrom": 0.35}, "Pt–Mo": {"least_angstrom": 2.54, "mean_angstrom": 2.92, "film_atoms": 9, "film_atoms_near_the_least": 5, "near_means_within_angstrom": 0.35}, "Sn–Sr": {"least_angstrom": 4.57, "mean_angstrom": 4.66, "film_atoms": 3, "film_atoms_near_the_least": 3, "near_means_within_angstrom": 0.35}, "Sn–O": {"least_angstrom": 2.55, "mean_angstrom": 2.71, "film_atoms": 3, "film_atoms_near_the_least": 2, "near_means_within_angstrom": 0.35}, "Sn–Mo": {"least_angstrom": 2.91, "mean_angstrom": 3.08, "film_atoms": 3, "film_atoms_near_the_least": 3, "near_means_within_angstrom": 0.35}}, "in_the_top_angstrom_of_a_cell_of_the_bare_face": "2 O and 1 Mo", "area_angstrom2": 78.4, "film_principal_strains": [-0.0121, -0.0494], "angle_as_laid_between_film_shortest_in_plane_bond_and_face_shortest_repeat_degrees": 14.0, "k_mesh": [5, 2, 1], "crystals": ["SrMoO₃ is indexed in Pm-3m, with a = 3.961 Å, as DFT relaxed it. It started from the Materials Project's entry mp-18747, which PET-MAD relaxed first.", "Pt₃Sn is indexed in Pm-3m, with a = 4.010 Å, as DFT relaxed it. It started from the Crystallography Open Database's entry 1523555, which PET-MAD relaxed first."], "structure_relaxed_by_PET_MAD": {"cell_angstrom": [[3.961, 3.961, 0.0], [-7.922, 11.883, 0.0], [0.0, 0.0, 30.817]], "elements": ["Sr", "Sr", "Sr", "Sr", "Sr", "O", "O", "O", "O", "O", "Mo", "Mo", "Mo", "Mo", "Mo", "O", "O", "O", "O", "O", "O", "O", "O", "O", "O", "Sr", "Sr", "Sr", "Sr", "Sr", "O", "O", "O", "O", "O", "Mo", "Mo", "Mo", "Mo", "Mo", "O", "O", "O", "O", "O", "O", "O", "O", "O", "O", "Sr", "Sr", "Sr", "Sr", "Sr", "O", "O", "O", "O", "O", "Mo", "Mo", "Mo", "Mo", "Mo", "O", "O", "O", "O", "O", "O", "O", "O", "O", "O", "Pt", "Pt", "Pt", "Pt", "Pt", "Pt", "Pt", "Pt", "Pt", "Sn", "Sn", "Sn", "Pt", "Pt", "Pt", "Pt", "Pt", "Pt", "Pt", "Pt", "Pt", "Sn", "Sn", "Sn", "Pt", "Pt", "Pt", "Pt", "Pt", "Pt", "Pt", "Pt", "Pt", "Sn", "Sn", "Sn", "Pt", "Pt", "Pt", "Pt", "Pt", "Pt", "Pt", "Pt", "Pt", "Sn", "Sn", "Sn"], "positions_angstrom": [[-1.969, 9.906, 5.728], [-5.93, 9.906, 5.728], [-5.93, 13.867, 5.728], [1.992, 5.946, 5.728], [-1.969, 5.946, 5.728], [-3.965, 7.921, 5.5], [-3.965, 11.882, 5.5], [3.957, 3.96, 5.5], [-0.004, 3.96, 5.5], [-0.004, 7.921, 5.5], [-3.961, 7.923, 7.504], [-3.962, 11.884, 7.504], [-0.0, 0.001, 7.504], [-0.0, 3.962, 7.504], [-0.0, 7.923, 7.504], [-1.981, 7.923, 7.519], [-1.981, 11.884, 7.519], [-5.942, 11.884, 7.519], [1.98, 3.962, 7.519], [-1.981, 3.962, 7.519], [-3.961, 9.903, 7.52], [-3.961, 13.864, 7.52], [0.0, 1.981, 7.52], [0.0, 5.942, 7.52], [-3.961, 5.942, 7.52], [-1.98, 9.902, 9.514], [-5.941, 9.902, 9.514], [1.98, 1.98, 9.514], [1.98, 5.941, 9.514], [-1.98, 5.941, 9.514], [-3.961, 7.922, 9.514], [-3.961, 11.883, 9.514], [0.0, 0.0, 9.514], [-0.0, 3.961, 9.514], [-0.0, 7.922, 9.514], [-3.953, 7.926, 11.483], [-3.961, 11.886, 11.477], [-0.002, 0.002, 11.492], [-0.004, 3.961, 11.49], [-0.001, 7.919, 11.473], [-1.978, 7.927, 11.421], [-1.972, 11.885, 11.477], [-5.944, 11.889, 11.438], [1.982, 3.958, 11.472], [-1.982, 3.961, 11.457], [-3.957, 9.904, 11.454], [-3.951, 13.868, 11.445], [-0.003, 1.98, 11.475], [0.004, 5.938, 11.436], [-3.957, 5.943, 11.452], [-1.928, 9.926, 13.591], [-5.96, 9.948, 13.593], [-5.961, 13.843, 13.622], [1.958, 5.923, 13.612], [-1.98, 5.961, 13.638], [-3.894, 7.906, 13.449], [-4.005, 11.91, 13.42], [-7.878, 11.867, 13.467], [0.001, 3.997, 13.454], [-0.041, 7.899, 13.411], [-3.942, 8.017, 15.468], [-3.933, 11.892, 15.44], [-7.957, 11.871, 15.539], [-0.01, 3.926, 15.476], [0.003, 7.946, 15.474], [-1.956, 7.957, 15.373], [-1.954, 11.937, 15.242], [-5.936, 11.899, 15.453], [1.969, 3.927, 15.327], [-2.011, 3.962, 15.253], [-3.937, 9.944, 15.255], [-3.96, 13.851, 15.344], [-0.022, 1.979, 15.295], [0.013, 5.94, 15.405], [-3.951, 5.955, 15.319], [0.079, 8.093, 18.04], [5.401, 6.907, 18.137], [-1.218, 13.356, 18.165], [1.413, 12.85, 18.17], [2.85, 7.653, 18.024], [-3.786, 14.287, 18.063], [1.958, 10.193, 18.355], [3.415, 5.003, 18.045], [0.601, 15.558, 18.009], [-0.649, 10.755, 18.085], [4.761, 9.553, 18.238], [-1.904, 16.174, 18.282], [0.958, 11.4, 20.672], [2.288, 6.06, 20.582], [-0.352, 16.655, 20.633], [-1.696, 11.959, 20.604], [3.61, 10.68, 20.64], [4.932, 5.396, 20.639], [-0.956, 9.375, 20.583], [4.287, 8.037, 20.635], [-2.29, 14.623, 20.613], [0.323, 13.994, 20.459], [1.643, 8.686, 20.563], [2.983, 3.435, 20.407], [1.831, 14.438, 23.002], [3.151, 9.157, 23.002], [-3.451, 15.759, 23.002], [0.51, 9.817, 23.002], [5.792, 8.497, 23.002], [-0.81, 15.098, 23.002], [-0.15, 12.458, 23.002], [1.17, 7.176, 23.002], [-1.47, 17.739, 23.002], [2.491, 11.798, 23.002], [3.811, 6.516, 23.002], [-2.79, 13.118, 23.002], [0.07, 8.277, 25.317], [5.352, 6.956, 25.317], [-1.25, 13.558, 25.317], [1.391, 12.898, 25.317], [2.711, 7.617, 25.317], [-3.891, 14.218, 25.317], [2.051, 10.257, 25.317], [3.371, 4.976, 25.317], [0.73, 15.538, 25.317], [-0.59, 10.917, 25.317], [4.691, 9.597, 25.317], [-1.91, 16.199, 25.317]]}, "structure_relaxed_by_DFT": {"cell_angstrom": [[3.961, 3.961, 0.0], [-7.922, 11.883, 0.0], [0.0, 0.0, 30.817]], "elements": ["Sr", "Sr", "Sr", "Sr", "Sr", "O", "O", "O", "O", "O", "Mo", "Mo", "Mo", "Mo", "Mo", "O", "O", "O", "O", "O", "O", "O", "O", "O", "O", "Sr", "Sr", "Sr", "Sr", "Sr", "O", "O", "O", "O", "O", "Mo", "Mo", "Mo", "Mo", "Mo", "O", "O", "O", "O", "O", "O", "O", "O", "O", "O", "Sr", "Sr", "Sr", "Sr", "Sr", "O", "O", "O", "O", "O", "Mo", "Mo", "Mo", "Mo", "Mo", "O", "O", "O", "O", "O", "O", "O", "O", "O", "O", "Pt", "Pt", "Pt", "Pt", "Pt", "Pt", "Pt", "Pt", "Pt", "Sn", "Sn", "Sn", "Pt", "Pt", "Pt", "Pt", "Pt", "Pt", "Pt", "Pt", "Pt", "Sn", "Sn", "Sn", "Pt", "Pt", "Pt", "Pt", "Pt", "Pt", "Pt", "Pt", "Pt", "Sn", "Sn", "Sn", "Pt", "Pt", "Pt", "Pt", "Pt", "Pt", "Pt", "Pt", "Pt", "Sn", "Sn", "Sn"], "positions_angstrom": [[-1.969, 9.906, 5.728], [-5.93, 9.906, 5.728], [-5.93, 13.867, 5.728], [1.992, 5.946, 5.728], [-1.969, 5.946, 5.728], [-3.965, 7.921, 5.5], [-3.965, 11.882, 5.5], [3.957, 3.96, 5.5], [-0.004, 3.96, 5.5], [-0.004, 7.921, 5.5], [-3.961, 7.923, 7.504], [-3.962, 11.884, 7.504], [-0.0, 0.001, 7.504], [-0.0, 3.962, 7.504], [-0.0, 7.923, 7.504], [-1.981, 7.923, 7.519], [-1.981, 11.884, 7.519], [-5.942, 11.884, 7.519], [1.98, 3.962, 7.519], [-1.981, 3.962, 7.519], [-3.961, 9.903, 7.52], [-3.961, 13.864, 7.52], [0.0, 1.981, 7.52], [0.0, 5.942, 7.52], [-3.961, 5.942, 7.52], [-1.98, 9.902, 9.514], [-5.941, 9.902, 9.514], [1.98, 1.98, 9.514], [1.98, 5.941, 9.514], [-1.98, 5.941, 9.514], [-3.961, 7.922, 9.514], [-3.961, 11.883, 9.514], [0.0, 0.0, 9.514], [0.0, 3.961, 9.514], [0.0, 7.922, 9.514], [-3.942, 7.926, 11.479], [-3.959, 11.884, 11.463], [0.005, -0.001, 11.487], [0.0, 3.964, 11.492], [0.007, 7.919, 11.462], [-1.971, 7.928, 11.409], [-1.971, 11.886, 11.473], [-5.94, 11.885, 11.4], [1.985, 3.954, 11.478], [-1.976, 3.962, 11.446], [-3.951, 9.904, 11.445], [-3.953, 13.864, 11.425], [-0.003, 1.98, 11.479], [0.007, 5.942, 11.417], [-3.953, 5.942, 11.438], [-1.908, 9.922, 13.557], [-5.945, 9.954, 13.566], [-5.95, 13.839, 13.588], [1.966, 5.919, 13.596], [-1.932, 5.947, 13.626], [-3.886, 7.899, 13.415], [-4.032, 11.898, 13.381], [-7.831, 11.835, 13.428], [-0.007, 4.043, 13.446], [-0.026, 7.896, 13.378], [-3.917, 8.016, 15.442], [-3.887, 11.885, 15.412], [-7.96, 11.852, 15.555], [0.008, 3.883, 15.528], [0.016, 7.967, 15.457], [-1.912, 7.954, 15.332], [-1.942, 11.93, 15.192], [-5.934, 11.903, 15.497], [1.995, 3.919, 15.202], [-2.007, 3.964, 15.172], [-3.926, 9.957, 15.154], [-3.936, 13.822, 15.256], [-0.011, 1.968, 15.135], [0.046, 5.951, 15.446], [-3.931, 5.959, 15.302], [0.034, 8.158, 17.989], [5.303, 6.939, 17.953], [-1.281, 13.47, 18.041], [1.336, 12.849, 18.028], [2.762, 7.625, 17.91], [-3.902, 14.287, 17.964], [1.96, 10.201, 18.202], [3.359, 5.002, 17.927], [0.605, 15.573, 17.92], [-0.701, 10.81, 18.001], [4.692, 9.588, 17.989], [-1.945, 16.192, 18.03], [0.934, 11.38, 20.536], [2.258, 6.065, 20.422], [-0.387, 16.638, 20.497], [-1.744, 11.939, 20.438], [3.591, 10.677, 20.5], [4.902, 5.392, 20.488], [-0.999, 9.35, 20.444], [4.267, 8.024, 20.479], [-2.332, 14.612, 20.482], [0.272, 13.963, 20.367], [1.627, 8.695, 20.459], [2.95, 3.43, 20.312], [1.805, 14.414, 22.864], [3.126, 9.133, 22.864], [-3.476, 15.734, 22.864], [0.485, 9.793, 22.864], [5.766, 8.473, 22.864], [-0.835, 15.074, 22.864], [-0.175, 12.434, 22.864], [1.145, 7.152, 22.864], [-1.496, 17.715, 22.864], [2.466, 11.774, 22.864], [3.786, 6.492, 22.864], [-2.816, 13.094, 22.864], [0.045, 8.253, 25.179], [5.326, 6.932, 25.179], [-1.276, 13.534, 25.179], [1.365, 12.874, 25.179], [2.686, 7.592, 25.179], [-3.916, 14.194, 25.179], [2.025, 10.233, 25.179], [3.346, 4.952, 25.179], [0.705, 15.514, 25.179], [-0.615, 10.893, 25.179], [4.666, 9.573, 25.179], [-1.936, 16.175, 25.179]]}, "notes_on_the_results": {"known_limit": "The work to part is the strained film's, while the metal's surface energy is the unstrained one. The contact angle, the cap on the work of adhesion and any interface energy therefore mix the two, and may be biased where the strain changes the film's area by over 5%, as it does in this cell. The size of that bias wasn't calculated. There is no Hubbard U, and no spin unless the metal is a magnet, so the oxide's metal ions at the cut face may be poorly described. ", "warnings": ["By PET-MAD's energies of known phases, these two would react, by 0.04 eV an atom. This is their contact before any new phase has grown."]}, "run_times": ["search of a film's placings with PET-MAD (123 atoms): 87 s on 16 vCPUs (Intel Xeon).", "r²SCAN+rVV10 relaxation of a slab, 5 runs (48 to 123 atoms): 158 to 1,196 s each on 16 vCPUs (AMD EPYC, Intel Xeon)."]}